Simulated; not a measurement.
{"series": "Core levels after adsorption of the metal carbonyls on bare Si(100), with buckled dimers (p(2×2))", "what_changes": "the metal", "about": "These values are gathered from the members' own records, and the series may have further members that aren't given here. A pair of members is compared in the methods that have both. The methods disagree on it if two put it in opposite orders, each by more than any stated margin, and it's otherwise too close to tell if one is within that margin. Signs are counted likewise. A percentage is null where the mean size is within the margin. Agreement between methods doesn't show that they're right.", "quantities": [{"quantity": "shift of the named atom's line from the free molecule's, in eV", "methods_and_checks": ["Plane-wave PAW DFT in VASP 6.6.1, as the difference of total energies with and without a core hole, corrected on a surface for the hole's periodic images. Each functional takes the same structure, which r²SCAN+rVV10 in our DFT code relaxed, mostly from a learned potential's proposal. Each element's binding energies are tied to one measured line, so the functionals' agreement on their size shows little, and it's their changes between members that test them. The runs have a frozen core, and on our test molecules r²SCAN's 2p shifts of Al, Si, P and S were on average 6 to 7% larger than all-electron PySCF's, by up to 0.6 eV, and some metals' were off by as large a share or more. A small shift whose initial- and final-state parts nearly cancel can be off by a larger one. A member with unlike atoms of an element gives the sort that its note names. Unless the quantity names an element, that atom can be of another element from one member to the next, as the one that binds comes first. Outside metals each face has its own zero, its vacuum level, so a change of binding energy between faces includes that of their potentials, and spectra wouldn't show it as it stands. Members can differ in their site and coverage, and their own records have the known errors."], "members": [{"member": "Cr(CO)6", "note": "2p3/2 of Cr in Cr(CO)6, bonded to 6 C; counted from free Cr(CO)6's Cr bonded to 6 C; its own record has a doubt; its sort is unchecked against measurements. Its energy was slow to settle, probably as electrons drifted into a level that the hole pulls down, so every functional's value may include some or all of that transfer.", "r²SCAN": -1.52, "HSE06": -1.42, "PBEsol": -1.64}, {"member": "Mo(CO)6", "note": "", "r²SCAN": -1.35, "HSE06": -1.3, "PBEsol": -1.46}], "agreement": {"margin": 0.1, "all methods": {"on_each_member's_sign": {"agree": 2, "disagree": 0}, "on_each_pair's_order": {"agree": 1, "disagree": 0}}, "HSE06 against r²SCAN": {"on_each_member's_sign": {"agree": 2, "disagree": 0}, "on_each_pair's_order": {"agree": 1, "disagree": 0}, "mean_difference": 0.075, "mean_absolute_difference_as_percent_of_the_mean_size": 5.2, "mean_absolute_difference_in_changes_between_members_as_percent_of_their_mean_size": 29.4}, "PBEsol against r²SCAN": {"on_each_member's_sign": {"agree": 2, "disagree": 0}, "on_each_pair's_order": {"agree": 1, "disagree": 0}, "mean_difference": -0.115, "mean_absolute_difference_as_percent_of_the_mean_size": 8.0, "mean_absolute_difference_in_changes_between_members_as_percent_of_their_mean_size": 5.9}}}, {"quantity": "O 1s binding energy from the clean face's vacuum level, in eV", "methods_and_checks": ["Plane-wave PAW DFT in VASP 6.6.1, as the difference of total energies with and without a core hole, corrected on a surface for the hole's periodic images. Each functional takes the same structure, which r²SCAN+rVV10 in our DFT code relaxed, mostly from a learned potential's proposal. Each element's binding energies are tied to one measured line, so the functionals' agreement on their size shows little, and it's their changes between members that test them. The runs have a frozen core, and on our test molecules r²SCAN's 2p shifts of Al, Si, P and S were on average 6 to 7% larger than all-electron PySCF's, by up to 0.6 eV, and some metals' were off by as large a share or more. A small shift whose initial- and final-state parts nearly cancel can be off by a larger one. A member with unlike atoms of an element gives the sort that its note names. Unless the quantity names an element, that atom can be of another element from one member to the next, as the one that binds comes first. Outside metals each face has its own zero, its vacuum level, so a change of binding energy between faces includes that of their potentials, and spectra wouldn't show it as it stands. Members can differ in their site and coverage, and their own records have the known errors."], "members": [{"member": "Cr(CO)6", "note": "1s of O in Cr(CO)6, bonded to C, and to Si of the surface; the mean of 1 at 537.31 and 1 at 538.80 in r²SCAN; its own record has a doubt; its sort is unchecked against measurements. At least one line's energy was slow to settle, probably as electrons drifted into a level that the hole pulls down, so every functional's value may include some or all of that transfer.", "HSE06": 537.99, "PBEsol": 538.03}, {"member": "Mo(CO)6", "note": "At least one line's energy was slow to settle, probably as electrons drifted into a level that the hole pulls down, so every functional's value may include some or all of that transfer.", "HSE06": 537.95, "PBEsol": 537.97}, {"member": "W(CO)6", "note": "1s of O in W(CO)6, bonded to C, and to Si of the surface; the mean of 1 at 537.26 and 1 at 538.72 in r²SCAN; its own record has a doubt; its sort is unchecked against measurements. At least one line's energy was slow to settle, probably as electrons drifted into a level that the hole pulls down, so every functional's value may include some or all of that transfer.", "r²SCAN": 537.99, "HSE06": 537.93, "PBEsol": 537.96}]}, {"quantity": "C 1s binding energy from the clean face's vacuum level, in eV", "methods_and_checks": ["Plane-wave PAW DFT in VASP 6.6.1, as the difference of total energies with and without a core hole, corrected on a surface for the hole's periodic images. Each functional takes the same structure, which r²SCAN+rVV10 in our DFT code relaxed, mostly from a learned potential's proposal. Each element's binding energies are tied to one measured line, so the functionals' agreement on their size shows little, and it's their changes between members that test them. The runs have a frozen core, and on our test molecules r²SCAN's 2p shifts of Al, Si, P and S were on average 6 to 7% larger than all-electron PySCF's, by up to 0.6 eV, and some metals' were off by as large a share or more. A small shift whose initial- and final-state parts nearly cancel can be off by a larger one. A member with unlike atoms of an element gives the sort that its note names. Unless the quantity names an element, that atom can be of another element from one member to the next, as the one that binds comes first. Outside metals each face has its own zero, its vacuum level, so a change of binding energy between faces includes that of their potentials, and spectra wouldn't show it as it stands. Members can differ in their site and coverage, and their own records have the known errors."], "members": [{"member": "Cr(CO)6", "note": "1s of C in Cr(CO)6, bonded to O and Cr, and to Si of the surface; its own record has a doubt; its sort is unchecked against measurements. Its energy was slow to settle, probably as electrons drifted into a level that the hole pulls down, so every functional's value may include some or all of that transfer. Its values, but for PBEsol's, are from a second start, which stops sooner, with less transfer of electrons, and where a transfer is real the first may be the better.", "r²SCAN": 290.66, "HSE06": 290.88, "PBEsol": 290.73}, {"member": "Mo(CO)6", "note": "Its energy was slow to settle, probably as electrons drifted into a level that the hole pulls down, so every functional's value may include some or all of that transfer. Its values, but for PBEsol's, are from a second start, which stops sooner, with less transfer of electrons, and where a transfer is real the first may be the better.", "HSE06": 290.71}, {"member": "W(CO)6", "note": "1s of C in W(CO)6, bonded to O and W, and to Si of the surface; its own record has a doubt; its sort is unchecked against measurements. Its energy was slow to settle, probably as electrons drifted into a level that the hole pulls down, so every functional's value may include some or all of that transfer. Its values, but for PBEsol's, are from a second start, which stops sooner, with less transfer of electrons, and where a transfer is real the first may be the better.", "HSE06": 290.74, "PBEsol": 290.5}]}, {"quantity": "shift from the substrate's own line, of a surface atom that the species has changed, in eV", "methods_and_checks": ["Plane-wave PAW DFT in VASP 6.6.1, as the difference of total energies with and without a core hole, corrected on a surface for the hole's periodic images. Each functional takes the same structure, which r²SCAN+rVV10 in our DFT code relaxed, mostly from a learned potential's proposal. Each element's binding energies are tied to one measured line, so the functionals' agreement on their size shows little, and it's their changes between members that test them. The runs have a frozen core, and on our test molecules r²SCAN's 2p shifts of Al, Si, P and S were on average 6 to 7% larger than all-electron PySCF's, by up to 0.6 eV, and some metals' were off by as large a share or more. A small shift whose initial- and final-state parts nearly cancel can be off by a larger one. A member with unlike atoms of an element gives the sort that its note names. Unless the quantity names an element, that atom can be of another element from one member to the next, as the one that binds comes first. Outside metals each face has its own zero, its vacuum level, so a change of binding energy between faces includes that of their potentials, and spectra wouldn't show it as it stands. Members can differ in their site and coverage, and their own records have the known errors."], "members": [{"member": "Cr(CO)6", "note": "2p3/2 of surface Si bonded to 3 Si, and to O of the species; the mean of 1 at 0.68 and 1 at 1.07 in r²SCAN; its own record has a doubt; its sort is unchecked against measurements. At least one line's energy was slow to settle, probably as electrons drifted into a level that the hole pulls down, so every functional's value may include some or all of that transfer.", "HSE06": 0.93, "PBEsol": 0.79}, {"member": "Mo(CO)6", "note": "2p3/2 of surface Si bonded to 3 Si, and to O of the species; the mean of 1 at 0.65 and 1 at 1.06 in r²SCAN; its sort is unchecked against measurements", "r²SCAN": 0.85, "HSE06": 0.91, "PBEsol": 0.77}, {"member": "W(CO)6", "note": "2p3/2 of surface Si bonded to 3 Si, and to O of the species; the mean of 1 at 0.65 and 1 at 1.06 in r²SCAN; its sort is unchecked against measurements", "r²SCAN": 0.86, "HSE06": 0.91, "PBEsol": 0.77}]}]}